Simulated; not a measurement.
{"formula": "CaCu2Si2", "space_group": "I4/mmm", "property": "Seebeck coefficient against doping and temperature", "of": {"carriers": "electrons"}, "method": {"name": "Boltzmann equation at a constant relaxation time, on r²SCAN's bands with spin–orbit coupling", "program": "The DFT code and BoltzTraP2 26.3.1", "known_error": "In our tests on six undoped semimetals at 300 K, it had the wrong sign in four, and missed the measured coefficients by 9 to 177 μV/K. In later tests with the DFT code on ScAs and WSi₂, whose bands overlap by over 1 eV, it had the right signs, and missed their small coefficients by up to 7 μV/K. Our only test on a doped crystal whose bands overlap by over 0.1 eV in r²SCAN was Cu₃SbSe₄, which is really a semiconductor, and there it missed measured coefficients by up to 340 μV/K."}, "notes": ["Each mass is that of one parabolic band with as many electrons and the same conductivity or Seebeck coefficient. Those are of the electrons alone, and count the undoped crystal's own among them.", "The values without an axis are for grains of all orientations side by side.", "While one sign of carrier conducts, the coefficient depends on how the relaxation time changes with energy, and not on its length. The second set of values has scattering in proportion to the density of states, which in doped crystals missed measurements by more, nearly always falling short, and sometimes had the wrong sign. Among undoped semimetals it had the measured sign in CoSi, NbP, NbAs, TaAs and ScAs, but on r²SCAN's bands not in Fe₂VAl.", "Doping only moves the Fermi level in the static crystal's bands, which is crude at 10²¹ per cm³. Phonon drag and polarons are left out, and whether the crystal can be so doped or so heated isn't calculated."], "caution": "Some of these results are doubtful; see the notes after them.", "values": {"net_doping_per_cm3": [1e+18, 1e+19, 1e+20, 1e+21], "seebeck_coefficient_microvolt_per_K": {"300 K": [1, 1, 1, 2], "600 K": [3, 3, 3, 3], "900 K": [4, 4, 4, 5]}, "seebeck_coefficient_with_scattering_by_density_of_states_microvolt_per_K": {"300 K": [-1, -1, -1, 0], "600 K": [-2, -2, -2, 0], "900 K": [-4, -4, -4, -2]}, "seebeck_coefficient_by_axis_microvolt_per_K": {"a": {"300 K": [0, 0, 0, 0], "600 K": [0, 0, 0, 0], "900 K": [0, 0, 0, 0]}, "c": {"300 K": [4, 4, 4, 4], "600 K": [7, 7, 7, 8], "900 K": [10, 10, 10, 12]}}, "conductivity_over_relaxation_time_1e18_per_ohm_m_s": {"300 K": [710, 710, 710, 710], "600 K": [710, 710, 710, 710], "900 K": [710, 710, 710, 700]}, "conductivity_over_relaxation_time_by_axis_1e18_per_ohm_m_s": {"a": {"300 K": [630, 630, 630, 630], "600 K": [630, 630, 630, 630], "900 K": [630, 630, 630, 630]}, "c": {"300 K": [890, 890, 890, 860], "600 K": [880, 880, 880, 860], "900 K": [880, 880, 870, 850]}}, "undoped_seebeck_coefficient_microvolt_per_K": {"300 K": 1, "600 K": 3, "900 K": 4}, "undoped_seebeck_coefficient_with_scattering_by_density_of_states_microvolt_per_K": {"300 K": -1, "600 K": -2, "900 K": -4}, "undoped_seebeck_coefficient_by_axis_microvolt_per_K": {"a": {"300 K": 0, "600 K": 0, "900 K": 0}, "c": {"300 K": 4, "600 K": 7, "900 K": 10}}, "undoped_conductivity_over_relaxation_time_1e18_per_ohm_m_s": {"300 K": 710, "600 K": 710, "900 K": 710}, "undoped_conductivity_over_relaxation_time_by_axis_1e18_per_ohm_m_s": {"a": {"300 K": 630, "600 K": 630, "900 K": 630}, "c": {"300 K": 890, "600 K": 880, "900 K": 880}}, "undoped_carriers_of_each_sign_per_cm3": {"300 K": 8.8e+21, "600 K": 8.8e+21, "900 K": 8.8e+21}, "fermi_level_above_the_conduction_band_bottom_eV": {"300 K": [1.67, 1.67, 1.68, 1.73], "600 K": [1.67, 1.67, 1.68, 1.73], "900 K": [1.67, 1.67, 1.68, 1.73]}, "conductivity_mass_in_electron_masses": {"300 K": [0.84, 0.84, 0.84, 0.85], "600 K": [0.84, 0.84, 0.84, 0.85], "900 K": [0.85, 0.85, 0.85, 0.85]}, "seebeck_mass_in_electron_masses": {"300 K": [0.77, 0.77, 0.77, 0.77], "600 K": [0.76, 0.76, 0.75, 0.73], "900 K": [0.73, 0.73, 0.73, 0.7]}, "overlap_of_these_bands_eV": 3.5}, "structure": {"cell": {"a": 4.035, "c": 9.855}, "sites": [["Ca", "2a", 0, 0, 0], ["Cu", "4d", 0, 0.5, 0.25], ["Si", "4e", 0, 0, 0.3798]], "relaxed_in": "r²SCAN", "starting_structure": "a measured one from the Crystallography Open Database"}, "ground_state": {"method": "r²SCAN", "program": "dft", "energy_above_hull_meV_per_atom": 0, "magnetic_order": "none"}, "notes_on_the_results": {"notes": ["The undoped crystal's own electrons and holes change the coefficient by 10 μV/K or more up to 10²¹ per cm³ at 300 K, up to 10²¹ at 600 K and up to 10²¹ at 900 K, and the second set's often at heavier doping and lower temperature too. Those values, of which some even have their sign reversed, hang on the overlap, and on giving electrons and holes the same relaxation time. r²SCAN can close a real gap.", "The bands have an overlap of 3.50 eV, against an overlap of 3.41 eV without spin–orbit coupling. A narrow gap or an overlap can change much with the method, and these results with it.", "Within 0.3 eV of their bottom, the conduction bands have minima at the zone-boundary point k = (0.5, 0.5, 0.5) (2 valleys) and at a point near k = (0.37, 0.37, 0) (4 valleys, 0.25 eV higher). Here k is in the reciprocal axes of the conventional cell. Valleys with a barrier of under 15 meV between them count as one.", "BoltzTraP2 interpolated the bands from 821 k-points that symmetry leaves distinct, and misses further points in and around the overlap by about 10 meV.", "If the real crystal has a gap, even HSE06 may leave it too narrow or closed, since the structure was relaxed without one, which can move the bonds that set it.", "The undoped values hang on the overlap, and the coefficient above all on the assumption that electrons and holes have the same relaxation time. At 300, 600 and 900 K the two sets disagree even in its sign, so the bands alone don't settle it.", "No doping that was calculated gives the coefficient the carriers' own sign, so they have no power factor."]}, "run_times": {"this_property": ["r²SCAN+SOC single point with band energies, 4 runs (5 atoms, 600 k-points): from 9 s (bands at 60 k-points) to 20 s (bands at 256 k-points) on 16 vCPUs (AMD EPYC), summing to 62 s.", "BoltzTraP2, band interpolation and Boltzmann transport (5 atoms, 8 bands, 821 irreducible k-points): 48 s on 4 vCPUs (AMD EPYC).", "BoltzTraP2, band interpolation and search for valleys (5 atoms, 8 bands, 821 irreducible k-points): 41 s on 4 vCPUs (AMD EPYC).", "Together these used 22 vCPU-minutes."]}}